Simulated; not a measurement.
{"formula": "LaRu3B2", "space_group": "P6/mmm", "property": "phonon spectrum", "method": {"name": "harmonic phonons by finite displacements in r²SCAN", "program": "The DFT code for the forces and phonopy 4.13 for the interpolation, with our own scripts for the force constants and sums", "known_error": "In our tests on crystals that r²SCAN makes metals without moments, the entropy at 298 K was typically 2% from the measured one and at worst 13% too low (13 crystals), the highest optical frequency at Γ, without any longitudinal shift, typically 4% and at worst 14% (14), and the zone's boundary wasn't tested."}, "notes": ["The force constants are from frozen waves at 6 distinct wavevectors, on a superlattice that is at least 11 Å across.", "The electrons are smeared by 0.15 eV, which weakens any anomaly that comes from the Fermi surface.", "The sums over the modes are given whether or not the crystal survives to each temperature, and leave out anharmonicity, thermal expansion and the electrons' part.", "The k-points can move a metal's low modes far: in our tests a denser mesh raised one by half in one metal, and made a large imaginary one real in another.", "An instability that the Fermi surface causes between the calculated wavevectors could be missed, as could a weak one to a uniform strain.", "The Debye temperature is that of a Debye spectrum with the same mean frequency, and can lie far from the usual one, which rests on the sound waves.", "The dispersion's lines are in the reciprocal axes of the conventional cell, and run from Γ up to the wave that doubles the primitive cell. A point with * is interpolated, which is least sure for the lowest branches, and can make a real mode imaginary."], "values": {"has_imaginary_modes": false, "highest_frequency_cm-1": 669, "optical_frequencies_at_gamma_cm-1": [73, 73, 92, 94, 139, 139, 165, 165, 298, 366, 366, 459, 506, 506, 575], "frequencies_at_zone_boundary_cm-1": {"L": [30, 30, 124, 136, 139, 140, 169, 181, 193, 201, 238, 242, 402, 410, 436, 439, 538, 598], "A": [59, 59, 88, 129, 129, 135, 135, 157, 157, 167, 220, 222, 377, 377, 462, 462, 502, 669], "M": [67, 71, 82, 99, 102, 135, 136, 142, 151, 157, 216, 245, 348, 409, 490, 494, 514, 537]}, "dispersion_cm-1": {"(ζ, 0, 0)": {"ζ = 0": [0, 0, 0, 73, 73, 92, 94, 139, 139, 165, 165, 299, 366, 366, 459, 506, 506, 575], "ζ = 1/8*": [28, 28, 47, 80, 90, 92, 97, 139, 139, 165, 165, 294, 363, 372, 463, 504, 507, 572], "ζ = 1/4*": [49, 51, 74, 87, 95, 115, 130, 138, 138, 165, 166, 282, 356, 387, 472, 498, 510, 561], "ζ = 3/8*": [63, 64, 85, 91, 100, 136, 136, 138, 144, 162, 191, 263, 350, 403, 485, 492, 513, 546], "ζ = 1/2": [67, 71, 82, 99, 102, 135, 136, 142, 151, 157, 216, 245, 348, 409, 490, 494, 514, 537]}, "(ζ, ζ, 0)": {"ζ = 0": [0, 0, 0, 73, 73, 92, 94, 139, 139, 165, 165, 299, 366, 366, 459, 506, 506, 575], "ζ = 1/6*": [56, 56, 78, 97, 100, 111, 136, 138, 142, 164, 170, 277, 353, 394, 476, 492, 515, 556], "ζ = 1/4*": [66, 71, 85, 106, 117, 129, 134, 139, 149, 159, 201, 252, 345, 420, 473, 495, 524, 536], "ζ = 1/3*": [67, 81, 81, 119, 119, 136, 136, 140, 148, 157, 227, 227, 342, 447, 447, 515, 515, 528], "ζ = 1/2": [67, 71, 82, 99, 102, 135, 136, 142, 151, 157, 216, 245, 348, 409, 490, 494, 514, 537]}, "(0, 0, ζ)": {"ζ = 0": [0, 0, 0, 73, 73, 92, 94, 139, 139, 165, 165, 299, 366, 366, 459, 506, 506, 575], "ζ = 1/8*": [37, 37, 77, 98, 102, 102, 120, 144, 144, 171, 171, 296, 381, 381, 493, 494, 494, 569], "ζ = 1/4": [55, 55, 100, 126, 126, 134, 148, 148, 168, 180, 180, 280, 418, 418, 457, 457, 548, 570], "ζ = 3/8*": [59, 59, 93, 134, 134, 140, 140, 160, 168, 168, 207, 245, 404, 404, 451, 451, 517, 640], "ζ = 1/2": [59, 59, 88, 129, 129, 135, 135, 157, 157, 167, 220, 222, 377, 377, 462, 462, 502, 669]}}, "density_of_states": {"bin_width_cm-1": 40, "percent_of_modes": [1, 10, 8, 24, 13, 5, 5, 1, 1, 4, 9, 5, 4, 4, 4, 1, 0]}, "mean_frequency_cm-1": 253, "mean_frequency_by_element_cm-1": {"La": 93, "Ru": 167, "B": 460}, "debye_temperature_of_the_mean_frequency_K": 484, "widest_gap_cm-1": 43, "branch_groups": [{"branches": 12, "range_cm-1": [0, 299], "kinetic_energy_percent": {"Ru": 73, "La": 25}}, {"branches": 6, "range_cm-1": [342, 669], "kinetic_energy_percent": {"B": 96}}], "zero_point_energy_meV_per_atom": 47.0, "vibrational_free_energy_meV_per_atom": {"50 K": 46, "100 K": 43, "200 K": 28, "298 K": 3, "600 K": -111, "1000 K": -321}, "vibrational_entropy_J_per_K_mol_atoms": {"50 K": 3.0, "100 K": 9.2, "200 K": 19.9, "298 K": 27.9, "600 K": 43.9, "1000 K": 56.3}, "isochoric_heat_capacity_J_per_K_mol_atoms": {"50 K": 5.8, "100 K": 12.2, "200 K": 18.6, "298 K": 21.4, "600 K": 23.9, "1000 K": 24.6}, "isochoric_specific_heat_at_298_K_J_per_g_K": 0.277, "mean_on_site_force_constant_N_per_m": {"La": 89, "Ru": 193, "B": 141}, "rms_displacement_along_one_axis_at_298_K_Å": {"La": 0.111, "Ru": 0.065, "B": 0.075}, "rms_displacement_along_one_axis_at_0_K_Å": {"La": 0.041, "Ru": 0.034, "B": 0.061}, "rms_displacement_by_axis_at_298_K_Å": {"La": {"c": 0.068, "perpendicular to c": 0.126}, "Ru": {"c": 0.068, "perpendicular to c": 0.063}, "B": {"c": 0.068, "perpendicular to c": 0.079}}}, "structure": {"cell": {"a": 5.582, "c": 3.018}, "sites": [["La", "1a", 0, 0, 0], ["Ru", "3g", 0.5, 0, 0.5], ["B", "2c", "1/3", "2/3", 0]], "relaxed_in": "r²SCAN", "starting_structure": "a measured one from the Crystallography Open Database"}, "ground_state": {"method": "r²SCAN", "program": "dft", "energy_above_hull_meV_per_atom": 50, "magnetic_order": "none"}, "notes_on_the_results": {"notes": ["The zone's boundary is listed only where a wave doubles the cell. The softest mode there has 91% of its kinetic energy on La, and moves the atoms mostly perpendicular to c. La moves furthest."]}, "run_times": {"this_property": ["r²SCAN single point (6 atoms, 1,600 k-points): 13 s on 4 vCPUs (AMD EPYC).", "r²SCAN single point, 20 runs: from 17 s (6 atoms, 1,600 k-points) to 2.2 min (24 atoms, 400 k-points) on 16 vCPUs (AMD EPYC), summing to 18 min.", "phonopy, phonon spectrum and thermal properties from given force constants (6 atoms): 1 s on 4 vCPUs (AMD EPYC).", "phonopy, phonon density of states from given force constants (6 atoms): 2 s on 4 vCPUs (AMD EPYC).", "phonopy, phonon dispersion from given force constants (6 atoms): 2 s on 4 vCPUs (AMD EPYC).", "Together these used 4.9 vCPU-hours."]}}